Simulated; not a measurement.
{"formula": "LaInTeO6", "space_group": "P312", "property": "effective masses", "method": {"name": "r²SCAN without spin–orbit coupling or phonons, as the bare bands' conductivity masses, averaged over each edge's carriers at 300 K", "program": "The DFT code and BoltzTraP2 26.3.1", "known_error": "We have no test on bands as narrow as its holes', whose masses depend strongly on the functional, and whose real carriers often hop as small polarons, while in our tests the electrons' masses of 12 semiconductors were 8% off HSE06's."}, "notes": ["A carrier's mass is the harmonic mean over directions.", "The distance to the next band is the least at one k-point, among the states within 0.1 eV of the edge.", "Coordinates of k are in the reciprocal axes of the conventional cell.", "The remaining notes are on the crystal's structure and ground state.", "The gap in r²SCAN is typically 20 to 30% too narrow, by our tests."], "caution": "Some of these results are doubtful; see the notes after them.", "values": {"electron_mass_mₑ": 0.54, "electron_masses_by_direction_mₑ": {"in the ab plane": 0.52, "along c": 0.59}, "electron_density_of_states_mass_mₑ": 0.52, "effective_density_of_conduction_states_at_300_K_per_cm3": 9.5e+18, "conduction_bottom_at": "Γ", "distance_to_the_next_conduction_band_eV": 1.72, "hole_mass_mₑ": 4.8, "hole_masses_by_direction_mₑ": {"in the ab plane": 5.4, "along c": 3.9}, "hole_density_of_states_mass_mₑ": 12, "effective_density_of_valence_states_at_300_K_per_cm3": 1.1e+21, "valence_top_at": "near k = (0.66, −0.31, 0.18)", "distance_to_the_next_valence_band_eV": 0.0}, "structure": {"cell": {"a": 5.402, "c": 5.137}, "sites": [["La", "1a", 0, 0, 0], ["In", "1d", "1/3", "2/3", 0.5], ["Te", "1f", "2/3", "1/3", 0.5], ["O", "6l", 0.38, 0.0317, 0.7144]], "relaxed_in": "r²SCAN", "starting_structure": "a calculated one from the Alexandria database"}, "ground_state": {"method": "r²SCAN", "program": "dft", "energy_above_hull_meV_per_atom": 13, "magnetic_order": "none"}, "notes_on_the_results": {"notes": ["HSE06 puts the valence top near k = (0.23, 0, 0), so the holes' masses may differ from these."]}, "run_times": {"this_property": ["r²SCAN single point with band energies, 3 runs (9 atoms, 81 k-points): from 7 s (bands at 1 k-point) to 13 s (bands at 65 k-points) on 4 vCPUs (AMD EPYC), summing to 30 s.", "r²SCAN single point with band energies, 3 runs (9 atoms, 81 k-points): from 11 s to 15 s (both of those: bands at 320 k-points) on 16 vCPUs (AMD EPYC), summing to 39 s.", "BoltzTraP2, band interpolation and Boltzmann transport (9 atoms, 5 bands, 360 irreducible k-points): 11 s on 4 vCPUs (AMD EPYC).", "Together these used 13 vCPU-minutes."]}}